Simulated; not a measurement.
{"material": "amorphous P₀.₉Si₀.₁O₂.₄₅ on Si", "family": "amorphous insulators on silicon, germanium and other cubic channels", "design": {"channel": "Si", "host": "P", "guest": "Si", "share": 0.1, "nitrogen": 0}, "what": "one cell of amorphous P₀.₉Si₀.₁O₂.₄₅", "formula": "O76P28Si3", "method": "Quenched from the melt with the learned potential PET-MAD, which also gave the vibrations, and relaxed with its cell in r²SCAN (our DFT code). The gap with vibrations is from one snapshot, so its difference from the gap at rest is noisy. A gap is at Γ. It passes over one filled level for every 20 anions, and up to as many empty ones that are spread over fewer than ten atoms. The optical permittivity is from r²SCAN in VASP.", "check_against_measurements": {"summary": "This method failed its check, against internal photoemission from one group on 12 channels and photoemission from seven groups on silicon. Between channels, a change in the insulator's conduction edge over the channel's valence edge was 0.68 eV off (root mean square), where 0.5 was allowed and predicting no change gives 0.70. A change of insulator was 0.69 eV off for electrons, against 0.64, and 0.87 for holes, against 0.92. Without silica, both were about twice as far off as predicting no change. Against internal photoemission, the conduction edges of insulators other than silica lay 0.5 eV too low on silicon, on average, and 0.5 eV too high on germanium. Barriers for holes were 0.7 eV too high on average, and Al₂O₃'s and HfO₂'s on silicon 0.9 to 2.3 eV too high. Nine of the alloy channels weren't compared, SiGe among them. The channel's gap, which the barrier for electrons subtracts, is unchecked, as are the density, the permittivity and the bonds.", "properties": {}}, "caveats": ["By our own rule, a cell is partly crystallised if its cations' strongest Bragg peak is over half a perfect crystal's. Glassy ones have 0.15 to 0.4 of it, and some lie between.", "The hybrid's gaps of these glasses can miss those of real films by about 2 eV either way. Silica's is 9.9 eV against a measured 8.9 (Afanas'ev and Stesmans, 2000)."], "quench_ps": 14.1, "partly_crystallised": false, "density_g_cm3": 1.986, "optical_permittivity_zz": 2.001, "gap_ev": {"r2scan": 5.395, "hse06": 6.535, "dielectric_dependent_pbe0": 9.991, "dielectric_dependent_pbe0_with_vibrations": 9.311}, "cations": {"P": {"anions_around": 4.0, "median_bond_angstrom": 1.578}, "Si": {"anions_around": 4.0, "median_bond_angstrom": 1.624}}, "largest_force_left_ev_angstrom": 0.042, "structure_from_learned_potential": {"lattice_angstrom": [[12.899, 0.0, 0.0], [0.0, 12.899, 0.0], [0.0, 0.0, 12.899]], "sites_fractional": [["Si", 0.7369, 0.5423, 0.9972], ["P", 0.8274, 0.0139, 0.8261], ["P", 0.0602, 0.6043, 0.6104], ["O", 0.9241, 0.8415, 0.228], ["O", 0.5528, 0.7049, 0.8544], ["O", 0.1687, 0.2722, 0.9808], ["O", 0.5405, 0.6268, 0.3825], ["P", 0.4285, 0.323, 0.8047], ["O", 0.3568, 0.6102, 0.3182], ["O", 0.9118, 0.5026, 0.2184], ["O", 0.6769, 0.2598, 0.9324], ["O", 0.1641, 0.3421, 0.1545], ["O", 0.643, 0.8279, 0.6707], ["O", 0.3984, 0.374, 0.7104], ["O", 0.8464, 0.5273, 0.9358], ["O", 0.0641, 0.0736, 0.9044], ["O", 0.1412, 0.6203, 0.6854], ["O", 0.4728, 0.7393, 0.6852], ["O", 0.0056, 0.5045, 0.0456], ["P", 0.615, 0.9284, 0.3151], ["O", 0.9232, 0.0554, 0.7632], ["P", 0.793, 0.552, 0.2313], ["O", 0.106, 0.5136, 0.2012], ["O", 0.6719, 0.9197, 0.217], ["O", 0.9689, 0.6796, 0.3485], ["O", 0.4085, 0.838, 0.8336], ["P", 0.9654, 0.5201, 0.9285], ["P", 0.603, 0.7312, 0.4097], ["O", 0.1051, 0.0777, 0.7017], ["P", 0.0419, 0.0861, 0.7941], ["P", 0.9244, 0.7333, 0.2523], ["O", 0.5369, 0.3295, 0.0504], ["O", 0.8317, 0.3058, 0.828], ["O", 0.0446, 0.6837, 0.5224], ["O", 0.5372, 0.3604, 0.8508], ["O", 0.3216, 0.944, 0.3448], ["P", 0.1237, 0.2491, 0.0898], ["O", 0.2579, 0.9726, 0.0706], ["O", 0.0081, 0.2457, 0.0819], ["P", 0.8766, 0.2503, 0.0982], ["P", 0.3943, 0.9758, 0.266], ["O", 0.9948, 0.6675, 0.1549], ["O", 0.5545, 0.8125, 0.3354], ["O", 0.5585, 0.9723, 0.8397], ["P", 0.347, 0.8868, 0.0631], ["P", 0.4418, 0.7233, 0.8033], ["O", 0.3307, 0.1612, 0.018], ["P", 0.0913, 0.6935, 0.4035], ["O", 0.45, 0.4633, 0.3273], ["O", 0.352, 0.332, 0.9015], ["P", 0.4774, 0.5803, 0.2897], ["O", 0.7359, 0.5045, 0.3139], ["O", 0.5088, 0.9979, 0.2929], ["O", 0.5177, 0.597, 0.1863], ["O", 0.8426, 0.9674, 0.9265], ["Si", 0.2827, 0.0895, 0.109], ["P", 0.5952, 0.3532, 0.9581], ["O", 0.7249, 0.7919, 0.8436], ["O", 0.9872, 0.4015, 0.8924], ["O", 0.3034, 0.4731, 0.47], ["O", 0.2649, 0.44, 0.2751], ["O", 0.144, 0.5949, 0.3795], ["O", 0.4288, 0.9478, 0.9894], ["P", 0.7502, 0.8322, 0.7297], ["O", 0.7593, 0.9561, 0.7441], ["P", 0.6411, 0.7539, 0.9245], ["P", 0.4537, 0.9458, 0.8698], ["O", 0.841, 0.7852, 0.6847], ["O", 0.6076, 0.8254, 0.0034], ["O", 0.5479, 0.7579, 0.5186], ["O", 0.8528, 0.1848, 0.9847], ["O", 0.9493, 0.3953, 0.7037], ["P", 0.5827, 0.7259, 0.6303], ["O", 0.2595, 0.1741, 0.8208], ["P", 0.7815, 0.2181, 0.8973], ["P", 0.9508, 0.3307, 0.8008], ["O", 0.4465, 0.1988, 0.799], ["P", 0.3529, 0.1231, 0.7578], ["O", 0.4042, 0.8942, 0.17], ["P", 0.3339, 0.4963, 0.3654], ["O", 0.345, 0.1105, 0.6475], ["O", 0.6943, 0.6527, 0.9645], ["O", 0.8179, 0.672, 0.2331], ["O", 0.0204, 0.5982, 0.8715], ["P", 0.0024, 0.5502, 0.1565], ["O", 0.8527, 0.431, 0.5372], ["O", 0.9391, 0.583, 0.6511], ["Si", 0.2794, 0.233, 0.9302], ["O", 0.3146, 0.7857, 0.0285], ["O", 0.3603, 0.0814, 0.2062], ["O", 0.7489, 0.5381, 0.12], ["O", 0.8496, 0.1855, 0.1849], ["O", 0.6622, 0.4523, 0.9525], ["O", 0.7592, 0.1241, 0.829], ["O", 0.013, 0.2352, 0.796], ["P", 0.1493, 0.4116, 0.2592], ["O", 0.0841, 0.3634, 0.3358], ["O", 0.7142, 0.7182, 0.4166], ["P", 0.9358, 0.4709, 0.6], ["O", 0.1703, 0.1495, 0.1352], ["O", 0.3672, 0.0217, 0.8262], ["O", 0.8462, 0.3564, 0.0696], ["O", 0.1254, 0.7983, 0.3818], ["O", 0.6578, 0.9612, 0.4153], ["O", 0.0514, 0.4849, 0.5599], ["O", 0.3671, 0.6439, 0.826], ["O", 0.6376, 0.6299, 0.6491]]}, "structure_after_r2scan": {"lattice_angstrom": [[12.551, -0.685, 0.422], [-0.685, 11.678, 1.055], [0.422, 1.055, 12.518]], "sites_fractional": [["Si", 0.7215, 0.5108, 0.9983], ["P", 0.8362, 0.9848, 0.8766], ["P", 0.0728, 0.6251, 0.5837], ["O", 0.9472, 0.8822, 0.1615], ["O", 0.5123, 0.7134, 0.8587], ["O", 0.1967, 0.3071, 0.9957], ["O", 0.5561, 0.6331, 0.399], ["P", 0.4999, 0.3212, 0.8357], ["O", 0.3761, 0.6302, 0.3176], ["O", 0.915, 0.5047, 0.2203], ["O", 0.6672, 0.1666, 0.0643], ["O", 0.1708, 0.3131, 0.19], ["O", 0.6627, 0.8687, 0.6516], ["O", 0.568, 0.4249, 0.7835], ["O", 0.8272, 0.5386, 0.9129], ["O", 0.0823, 0.1246, 0.9311], ["O", 0.1531, 0.6379, 0.6591], ["O", 0.4762, 0.7732, 0.6646], ["O", 0.9852, 0.5228, 0.0247], ["P", 0.6104, 0.9621, 0.246], ["O", 0.9144, 0.093, 0.8276], ["P", 0.7953, 0.5489, 0.2251], ["O", 0.1102, 0.5053, 0.1639], ["O", 0.6918, 0.9664, 0.1399], ["O", 0.9822, 0.7164, 0.3189], ["O", 0.3627, 0.8312, 0.8056], ["P", 0.9523, 0.5675, 0.9003], ["P", 0.6345, 0.7494, 0.397], ["O", 0.0966, 0.1075, 0.7264], ["P", 0.0445, 0.1409, 0.8206], ["P", 0.9435, 0.7608, 0.2071], ["O", 0.5052, 0.26, 0.1202], ["O", 0.8427, 0.2954, 0.8901], ["O", 0.0851, 0.7206, 0.4786], ["O", 0.5571, 0.2376, 0.9242], ["O", 0.3834, 0.8776, 0.3571], ["P", 0.1259, 0.2486, 0.1007], ["O", 0.2086, 0.9245, 0.0685], ["O", 0.011, 0.2687, 0.083], ["P", 0.8975, 0.2127, 0.1699], ["P", 0.3826, 0.9238, 0.2433], ["O", 0.0173, 0.6919, 0.1252], ["O", 0.5984, 0.8271, 0.2917], ["O", 0.5283, 0.9781, 0.8165], ["P", 0.2929, 0.8362, 0.0583], ["P", 0.4175, 0.7205, 0.7817], ["O", 0.3098, 0.1349, 0.0049], ["P", 0.1113, 0.7309, 0.3496], ["O", 0.4365, 0.4572, 0.3632], ["O", 0.3955, 0.3417, 0.9032], ["P", 0.4934, 0.584, 0.3068], ["O", 0.7247, 0.493, 0.3176], ["O", 0.5027, 0.9769, 0.1897], ["O", 0.5507, 0.604, 0.2007], ["O", 0.872, 0.882, 0.9372], ["Si", 0.2411, 0.049, 0.1051], ["P", 0.591, 0.2657, 0.0368], ["O", 0.7128, 0.7492, 0.8201], ["O", 0.9923, 0.4676, 0.8448], ["O", 0.2625, 0.4792, 0.482], ["O", 0.2608, 0.4522, 0.279], ["O", 0.1538, 0.6251, 0.3255], ["O", 0.3843, 0.9133, 0.9724], ["P", 0.762, 0.8523, 0.7248], ["O", 0.7632, 0.9652, 0.7802], ["P", 0.6202, 0.723, 0.9158], ["P", 0.4146, 0.9445, 0.8453], ["O", 0.8614, 0.8343, 0.6711], ["O", 0.6228, 0.8014, 0.9929], ["O", 0.5794, 0.8046, 0.4912], ["O", 0.8551, 0.1154, 0.0903], ["O", 0.8937, 0.3966, 0.697], ["P", 0.5931, 0.7612, 0.6158], ["O", 0.2676, 0.2258, 0.8043], ["P", 0.7449, 0.0761, 0.0591], ["P", 0.9314, 0.3511, 0.8123], ["O", 0.4619, 0.2281, 0.7639], ["P", 0.3479, 0.1681, 0.7349], ["O", 0.3539, 0.8322, 0.1655], ["P", 0.3178, 0.5034, 0.3756], ["O", 0.3385, 0.1746, 0.621], ["O", 0.6312, 0.5922, 0.9586], ["O", 0.8297, 0.686, 0.209], ["O", 0.9982, 0.6851, 0.8579], ["P", 0.0077, 0.5592, 0.1334], ["O", 0.8371, 0.4767, 0.5135], ["O", 0.9456, 0.6146, 0.6282], ["Si", 0.2858, 0.2499, 0.9259], ["O", 0.2533, 0.7238, 0.0353], ["O", 0.3187, 0.0277, 0.2035], ["O", 0.7609, 0.5391, 0.1106], ["O", 0.9367, 0.1491, 0.2656], ["O", 0.6691, 0.3789, 0.0075], ["O", 0.7486, 0.0432, 0.9467], ["O", 0.0265, 0.2827, 0.7912], ["P", 0.1419, 0.4083, 0.2627], ["O", 0.0607, 0.3682, 0.3504], ["O", 0.7478, 0.7422, 0.4009], ["P", 0.9174, 0.4916, 0.5884], ["O", 0.144, 0.1213, 0.1396], ["O", 0.3379, 0.0378, 0.8055], ["O", 0.8278, 0.3046, 0.1537], ["O", 0.158, 0.8494, 0.3001], ["O", 0.6455, 0.0418, 0.3157], ["O", 0.0432, 0.4977, 0.549], ["O", 0.3456, 0.6146, 0.7927], ["O", 0.6321, 0.6496, 0.6433]]}, "run_times": ["r²SCAN and HSE06 on the channel's crystal in our DFT code (8 atoms): 26 s on 16 vCPUs (Intel Xeon).", "melt, quench and vibrations of the glass with PET-MAD, 6 runs (107 atoms): 1,215 to 2,774 s each on 4 vCPUs (AMD EPYC, Intel Xeon).", "r²SCAN relaxation of the glass in our DFT code, 6 runs (107 atoms): 667 to 1,378 s each on 16 vCPUs (AMD EPYC, Intel Xeon).", "levels of the glass in our DFT code, once with HSE06 and twice with dielectric-dependent PBE0, 6 runs (107 atoms): 243 to 469 s each on 16 vCPUs (AMD EPYC, Intel Xeon).", "melt and quench of the insulator on the channel with PET-MAD, 10 runs (228 atoms): 528 to 1,552 s each on 16 vCPUs (AMD EPYC, Intel Xeon).", "r²SCAN relaxation of the stack in our DFT code, 10 runs (228 atoms): 185 to 656 s each on 16 vCPUs (AMD EPYC, Intel Xeon)."]}